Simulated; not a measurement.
{"formula": "V3O4F2", "space_group": "Pmn2_1", "property": "magnetocrystalline anisotropy and orbital moments", "method": {"name": "r²SCAN with spin–orbit coupling, by second variation with a local stand-in for r²SCAN's exchange–correlation kernel in the spins' response", "program": "dft", "known_error": "On insulators with first-row d³ or high-spin d⁵ ions in our tests, it missed the measured anisotropy by up to 0.35 meV per magnetic atom."}, "notes": ["The finest k-mesh has 1,536 points, with 111 empty bands and a smearing of 0.1 eV.", "An element's sites are numbered as they come in the structure.", "The remaining notes are on the crystal's structure and ground state.", "In our tests on oxides, the gap in r²SCAN with a U missed measured ones by 0.5 eV on average, and was about as often too wide as too narrow.", "r²SCAN+U can choose the wrong magnetic order, or give one to a crystal that really has none."], "caution": "Some of these results are doubtful; see the notes after them.", "values": {"anisotropy_constant_MJ_per_m3": null}, "structure": {"cell": {"a": 3.017, "b": 4.606, "c": 13.656}, "sites": [["V", "2a", 0, 0.1911, 0], ["V", "2a", 0, 0.2548, 0.3271], ["V", "2a", 0, 0.3034, 0.6513], ["O", "2a", 0, 0.5235, 0.0913], ["O", "2a", 0, 0.5521, 0.7566], ["O", "2a", 0, 0.9292, 0.8926], ["O", "2a", 0, 0.9911, 0.5653], ["F", "2a", 0, 0.5828, 0.4273], ["F", "2a", 0, 0.9253, 0.2254]], "relaxed_in": "r²SCAN+U (U = 1 eV on V)", "starting_structure": "a calculated one from the Materials Project"}, "ground_state": {"method": "r²SCAN+U", "program": "dft", "energy_above_hull_meV_per_atom": 16, "magnetic_order": "ferromagnetic"}, "notes_on_the_results": {"notes": ["None of the figures below is given as a value, since r²SCAN loses the gap that the crystal has in its ground state.", "Spin–orbit coupling is added to the collinear state by second variation. In r²SCAN the spin moments within atomic spheres are V1 1.45, V2 1.44, V3 1.10, O1 −0.06, O2 −0.08, O3 −0.09, O4 −0.07 μB. This calculation leaves out the U, so its moments and gap differ from the ground state's. The net spin moment gives μ₀M = 0.61 T.", "The easiest direction comes out as a. Spins along b cost 0.0211 meV per magnetic atom more, and along c, the hardest, 0.0460. The barrier between the first two is K = 0.107 MJ/m³, to within about 0.003 from the k-points and their smearing.", "Orbital moments within atomic spheres, in second variation, with the spins along a and then along b, and positive where parallel to the atom's spin: V1 −0.028 and −0.030; V2 −0.043 and −0.029; V3 −0.020 and −0.024 μB.", "The remaining notes are on the crystal's structure and ground state.", "Another structure of this formula, one from the Materials Project in space group Pmn2_1 too but with its atoms arranged differently, lies 15 meV per atom below the crystal."]}, "run_times": {"this_property": ["r²SCAN single point with force-theorem magnetic anisotropy (18 atoms, 72 k-points, spin-polarised): 3.2 min on 4 vCPUs (AMD EPYC).", "r²SCAN single point with force-theorem magnetic anisotropy, 2 runs (18 atoms, 192 k-points, spin-polarised): 84 s and 4.3 min (1,536-point k-mesh for the non-self-consistent bands) on 16 vCPUs (AMD EPYC).", "pymatgen, Ewald sums of magnetic dipoles: 1 s on 4 vCPUs (AMD EPYC).", "Together these used 1.7 vCPU-hours."]}}